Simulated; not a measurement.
{"formula": "Ca3Pt2Au", "space_group": "P4/mmm", "property": "plasma frequency and Fermi velocity", "method": {"name": "r²SCAN", "program": "The DFT code and BoltzTraP2 26.3.1", "known_error": "In our tests on 28 metals, its plasma frequencies missed the measured ones by 13% in the median and were mostly too high, most of all in the magnets Fe and FeSn, at 1.7 and 2.6 times the measured."}, "notes": ["BoltzTraP2 interpolated the bands from 164 irreducible k-points. The sums over the Fermi surface are at 300 K, without spin–orbit coupling. The plasma frequency is Drude's, unscreened. All electrons are taken to have one mean free path λ, which isn't calculated. Correlations that make electrons heavier are left out."], "structure": {"cell": {"a": 3.517, "c": 10.55}, "sites": [["Ca", "1a", 0, 0, 0], ["Ca", "2g", 0, 0, 0.3201], ["Pt", "2h", 0.5, 0.5, 0.1624], ["Au", "1d", 0.5, 0.5, 0.5]], "relaxed_in": "r²SCAN", "starting_structure": "a calculated one from the Alexandria database"}, "values": {"plasma_frequency_eV": 5.25, "rms_fermi_velocity_1e5_m_per_s": 8.5, "resistivity_times_mean_free_path_1e-16_ohm_m2": 17.2, "lowest_plasma_frequency_eV": 4.92, "highest_plasma_frequency_eV": 5.42, "resistivity_times_mean_free_path_along_best_axis_1e-16_ohm_m2": 15.8, "resistivity_times_mean_free_path_along_worst_axis_1e-16_ohm_m2": 20.8}, "ground_state": {"method": "r²SCAN", "program": "dft", "energy_above_hull_meV_per_atom": 33, "magnetic_order": "none"}, "notes_on_the_results": {"notes": ["The plasma frequency is 5.42 eV in the ab plane and 4.92 along c, with a root mean square of 5.25. On their own k-mesh, these sums have 0.32 states per eV and atom at the Fermi level.", "The resistivity times λ is 15.8 × 10⁻¹⁶ Ω m² in the ab plane and 20.8 along c, with a harmonic mean of 17.2."]}, "run_times": {"this_property": ["r²SCAN single point with band energies, 2 runs (6 atoms, 324 k-points): 12 s (bands at 72 k-points) and 13 s (bands at 164 k-points) on 4 vCPUs (AMD EPYC).", "r²SCAN single point with band energies (6 atoms, 324 k-points, bands at 320 k-points): 10 s on 16 vCPUs (AMD EPYC).", "BoltzTraP2, band interpolation and Boltzmann transport, 2 runs (6 atoms, 6 bands): 17 s (164 irreducible k-points) and 18 s (72 irreducible k-points) on 4 vCPUs (AMD EPYC).", "Together these used 6.7 vCPU-minutes."]}}